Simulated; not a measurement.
{"formula": "AuRhTeO6", "space_group": "P-31c", "property": "band gap and magnetic moments under pressure", "method": {"name": "r²SCAN, from cells of slightly less and more volume with the shape and atoms relaxed, at 0 K", "program": "dft", "known_error": "In our tests of r²SCAN on nine mostly stiff crystals without moments, the gap's dE/d ln V was on average 1.0 eV from the measured one and its dE/dP 7 meV per GPa, though a soft crystal's error per GPa can be many times that, and those tests say nothing of a magnet's slopes."}, "notes": ["The slopes leave out spin–orbit coupling, which can change them.", "The remaining notes are on the crystal's structure and ground state.", "r²SCAN can choose the wrong magnetic order, or give one to a crystal that really has none."], "caution": "The crystal's structure or ground state is in some doubt; see the notes after the results.", "values": {"gap_slope_with_pressure_meV_per_GPa": 17.1, "gap_slope_with_log_volume_eV": -2.23, "least_direct_gap_slope_with_log_volume_eV": -2.23, "log_moment_slope_with_log_volume": -1.53, "hydrostatic_bulk_modulus_GPa": 130}, "structure": {"cell": {"a": 5.184, "c": 9.21}, "sites": [["Au", "2b", 0, 0, 0], ["Rh", "2c", "1/3", "2/3", 0.25], ["Te", "2d", "2/3", "1/3", 0.25], ["O", "12i", 0.006, 0.3668, 0.633]], "relaxed_in": "r²SCAN", "starting_structure": "a calculated one from the Alexandria database"}, "ground_state": {"method": "r²SCAN", "program": "dft", "energy_above_hull_meV_per_atom": 105, "band_gap_eV": 0.11, "band_gap_with_spin_orbit_eV": 0.12, "magnetic_order": "antiferromagnetic", "kind_of_order_is_decided_in_this_method": false}, "notes_on_the_results": {"notes": ["With 1% less and more volume (steps of 0.01 in ln V), and the shape and atoms relaxed, in the same magnetic order, the pressure changes by +1.34 and −1.26 GPa, which is a bulk modulus of 130 GPa. Each 1% of volume changes a by 0.16% and c by 0.69%.", "The r²SCAN gap changes by +22 meV when squeezed and by −22 meV when stretched, so dE/d ln V is −2.23 eV and dE/dP is 17.1 meV per GPa.", "The gap stays direct, so the least direct gap has nearly the same slope.", "The integral of the spin density's size, which is 0.16 μB per atom, changes by +1.45% when squeezed and by −1.61% when stretched, so d ln m/d ln V is −1.53.", "The remaining notes are on the crystal's structure and ground state.", "The magnetic order is undecided, since the states that were compared may fill their orbitals differently.", "Without a U, the gap in r²SCAN of a compound with moments on an open d shell can be several times too narrow."]}, "run_times": {"this_property": ["r²SCAN relaxation in a fixed cell, 5 runs (18 atoms, 196 k-points, spin-polarised): from 8 s (1 step) to 25 s (4 steps) on 16 vCPUs (AMD EPYC), summing to 87 s.", "r²SCAN single point with band energies, 2 runs (18 atoms, 196 k-points, bands at 106 k-points, spin-polarised): 18 to 19 s each on 16 vCPUs (AMD EPYC).", "Together these used 33 vCPU-minutes."]}}